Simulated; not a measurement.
{"formula": "Ba3YRu2O9", "space_group": "P-3m1", "property": "electric field gradients and quadrupole couplings", "method": {"name": "r²SCAN", "program": "dft", "known_error": "In our tests on 74 crystals, none a known magnet or with a U, 83 quadrupole couplings lay typically 10% from the measured ones, but small ones can be far off, and in four salts with nearly degenerate d orbitals Fe's Mössbauer splittings were mostly 1.6 to 3 times too large."}, "notes": ["The gradients are for atoms at rest. Vzz is the tensor's principal value of largest size. A coupling is the size of eQVzz/h, for the isotope's tabulated quadrupole moment Q (Stone, IAEA, INDC(NDS)-0833, 2021). A site's number counts its element's sites in the structure's order.", "The gradients are those of the magnetic state, whose order, uneven filling of the orbitals or slight distortion can give a site a gradient or an asymmetry that the structure's symmetry forbids. Where it makes a site's atoms differ, the largest is given. An NQR line leaves out the hyperfine field of that order, which would split it.", "The remaining notes are on the crystal's structure and ground state.", "Without a U, r²SCAN can turn an insulating oxide or halide with moments into a metal.", "r²SCAN can give a metal moments that are too large, or that the real one lacks, and can choose the wrong order."], "caution": "Some of these results are doubtful; see the notes after them.", "values": {"sites": {"Ba1": {"Vzz_1e21_V_per_m2": 1.59, "asymmetry": 0.0, "isotope": "137Ba", "quadrupole_coupling_size_MHz": 9.05, "highest_NQR_line_MHz": 4.52}, "Ba2": {"Vzz_1e21_V_per_m2": -0.06, "asymmetry": 0.0, "isotope": "137Ba", "quadrupole_coupling_size_MHz": 0.332, "highest_NQR_line_MHz": 0.166}, "Y": {"Vzz_1e21_V_per_m2": -1.6, "asymmetry": 0.0}, "Ru": {"Vzz_1e21_V_per_m2": -1.09, "asymmetry": 0.0, "isotope": "101Ru", "quadrupole_coupling_size_MHz": 12.1, "highest_NQR_line_MHz": 3.64}, "O1": {"Vzz_1e21_V_per_m2": 8.89, "asymmetry": 0.03, "Vzz_axis": "towards a neighbouring Ru", "isotope": "17O", "quadrupole_coupling_size_MHz": 5.5, "highest_NQR_line_MHz": 1.65}, "O2": {"Vzz_1e21_V_per_m2": 6.86, "asymmetry": 0.03, "Vzz_axis": "towards a neighbouring Ru", "isotope": "17O", "quadrupole_coupling_size_MHz": 4.25, "highest_NQR_line_MHz": 1.27}}}, "structure": {"cell": {"a": 5.817, "c": 7.165}, "sites": [["Ba", "1a", 0, 0, 0], ["Ba", "2d", "1/3", "2/3", 0.3237], ["Y", "1b", 0, 0, 0.5], ["Ru", "2d", "1/3", "2/3", 0.8386], ["O", "3e", 0.5, 0, 0], ["O", "6i", 0.1768, 0.8232, 0.6822]], "relaxed_in": "r²SCAN", "starting_structure": "a calculated one from the Alexandria database"}, "ground_state": {"method": "r²SCAN", "program": "dft", "energy_above_hull_meV_per_atom": 11, "magnetic_order": "ferromagnetic", "kind_of_order_is_decided_in_this_method": false}, "notes_on_the_results": {"notes": ["By Löwdin's projections, O1's p orbital along the axis of Vzz holds 1.52 electrons, and the two across it 1.71 each on average; O2's p orbital along the axis of Vzz holds 1.52 electrons, and the two across it 1.70 each on average. These counts move charge from anions to cations, so they compare only between sites with like neighbours, and to about 0.03 electron. In our tests an imbalance of under 0.2 electron followed the gradient poorly.", "At Ba1, Ba2, Y and Ru, a coarser mesh of k-points may change the gradient by up to a quarter, or by 0.04 × 10²¹ V/m² where it is small.", "The remaining notes are on the crystal's structure and ground state.", "The crystal lies 11 meV per atom above another structure of this formula, one from the Materials Project in space group P6_3/mmc.", "The magnetic order is undecided, since the lowest states are too close to rank with confidence.", "The Ru ions lie on a symmetry axis and, by a rough count from the net moment, may have their d level partly filled, and no run started from a Jahn–Teller distortion that alternates from ion to ion. So r²SCAN could have missed a gap that needs such a distortion, or an order of the orbitals or charges.", "The ground state leaves out spin–orbit coupling, which is strong on Ru, and can change or remove the moments, and with them the order and any gap."]}, "run_times": {"this_property": ["r²SCAN single point with electric field gradients, 2 runs (15 atoms, spin-polarised): 20 s (525 k-points) and 68 s (972 k-points) on 16 vCPUs.", "r²SCAN single point (15 atoms, 576 k-points, spin-polarised): 34 s on 16 vCPUs (AMD EPYC).", "Together these used 33 vCPU-minutes."]}}